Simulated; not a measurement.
{"formula": "SrPd2Sn2", "space_group": "C2/m", "property": "plasma frequency and Fermi velocity", "method": {"name": "r²SCAN", "program": "The DFT code and BoltzTraP2 26.3.1", "known_error": "In our tests on 28 metals, its plasma frequencies missed the measured ones by 13% in the median and were mostly too high, most of all in the magnets Fe and FeSn, at 1.7 and 2.6 times the measured."}, "notes": ["BoltzTraP2 interpolated the bands from 501 irreducible k-points. The sums over the Fermi surface are at 300 K, without spin–orbit coupling. The plasma frequency is Drude's, unscreened. All electrons are taken to have one mean free path λ, which isn't calculated. Correlations that make electrons heavier are left out."], "caution": "The crystal's structure or ground state is in some doubt; see the notes after the results.", "structure": {"cell": {"a": 6.489, "b": 7.091, "c": 5.896, "beta": 118.18}, "sites": [["Sr", "2a", 0, 0, 0], ["Pd", "4h", 0, 0.2055, 0.5], ["Sn", "4i", 0.388, 0, 0.71]], "relaxed_in": "r²SCAN", "starting_structure": "a calculated one from the Alexandria database"}, "values": {"plasma_frequency_eV": 4.63, "rms_fermi_velocity_1e5_m_per_s": 7.25, "resistivity_times_mean_free_path_1e-16_ohm_m2": 17.8, "lowest_plasma_frequency_eV": 4.31, "highest_plasma_frequency_eV": 5.0, "resistivity_times_mean_free_path_along_best_axis_1e-16_ohm_m2": 17.0, "resistivity_times_mean_free_path_along_worst_axis_1e-16_ohm_m2": 19.3}, "ground_state": {"method": "r²SCAN", "program": "dft", "energy_above_hull_meV_per_atom": 11, "magnetic_order": "none"}, "notes_on_the_results": {"notes": ["The plasma frequency is 5.00 eV at 6° from the normal to the ab plane, 4.54 along b and 4.31 at 6° from a, with a root mean square of 4.63. On their own k-mesh, these sums have 0.37 states per eV and atom at the Fermi level.", "The resistivity times λ is 17.0 × 10⁻¹⁶ Ω m² at 2° from the normal to the ab plane, 17.2 along b and 19.3 at 2° from a, with a harmonic mean of 17.8.", "The remaining notes are on the crystal's structure and ground state.", "The crystal lies 11 meV per atom above another structure of this formula, one from OQMD in space group P2_1/m."]}, "run_times": {"this_property": ["r²SCAN single point with band energies (5 atoms, 360 k-points, bands at 201 k-points): 19 s on 4 vCPUs (AMD EPYC).", "r²SCAN single point with band energies, 2 runs (5 atoms, 360 k-points): 7 s (bands at 320 k-points) and 11 s (bands at 501 k-points) on 16 vCPUs (AMD EPYC).", "BoltzTraP2, band interpolation and Boltzmann transport, 2 runs (5 atoms, 4 bands): 8 s (201 irreducible k-points) and 8 s (501 irreducible k-points) on 4 vCPUs (AMD EPYC).", "Together these used 7.1 vCPU-minutes."]}}